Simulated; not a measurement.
{"property": "adsorption energy", "adsorbate": "SiHCl3", "adsorbate_name": "trichlorosilane", "adsorbate_formula": "HCl3Si", "surface": "bare Cu(100)", "series": ["Adsorption of the chlorosilanes on bare Cu(100), changing the number of Cl"], "definition": "The energy of the slab with one adsorbate, less those of the relaxed clean slab and the free adsorbate, so that a negative one means binding. It has no zero-point, thermal or spin–orbit term.", "method": "Plane-wave PAW DFT, with a dipole correction and Gaussian smearing of 0.2 eV, extrapolated to none. r²SCAN+rVV10 relaxed the slabs at a cutoff of 570 eV with a shifted 2×2 mesh, and their energies are single points with a shifted 4×4 mesh. rev-vdW-DF2 and vdW-DF2 each relaxed the lowest structure and its references again, with no search of its own (so a looser form may be lower in it) and with the slab scaled to its own lattice, at 510 eV (570 for vdW-DF2). The free adsorbate is in a box, at Γ with 0.01 eV of smearing. The DFT code's cutoffs are the middle of a smooth edge, and its single points have its search for lower electronic states. The slab's runs have no spin.", "slab": "The slab was cut from the bulk crystal, with 4 atomic layers. The lowest 2 are held at the bulk's places. Its cell has 64 Cu, and one adsorbate on one side, which is 0.99 per nm².", "search": "The learned potential PET-MAD with D3 and another learned potential proposed poses from 208 starts and 48 further moves. DFT took a few steps in 10 trials, and went on to relax 4. The search was for the whole molecule, and didn't look for its reactions, whose products may lie much lower. Starts were put in contact, so a barrier may lie between the gas and a structure here.", "known_errors": "Against 16 measured energies of NH₃ and small organic molecules on Cu, Ag, Au and Pt, r²SCAN+rVV10 failed our check. It missed them by 0.22 eV on average (31% of their mean), always binding too strongly, and changes between like cases by 0.22 eV (42%). The other methods' errors in the energies were 11% in rev-vdW-DF2, 34% in vdW-DF2 and 55% in RPBE (4 cases). None of those adsorbates had Cl or Si. Against the RPA on its own structures, on Cu, Ru, Mo and TiN, r²SCAN+rVV10 bound molecules more strongly by 0.42 eV on average (44%, in 38 cases), and atoms and radicals by 0.45 eV (12%, in 17). rev-vdW-DF2 did so by 21% and 13%. In 70 random cases, two searches that were at least as thorough as this one differed by over 0.05 eV in five (by up to 1.2 eV, or about 50%), and in a sixth only one of them found a minimum with the molecule whole. So a lower structure is missed in a few per cent or more. In 25 cases, 1.3 to 2 times the area moved the energy by 0.02 eV on average (1%), and 0.19 at most. On ten metallic faces two more held layers moved CO's and O's energies by 0.06 eV on average (2%), and by 0.13 at most.", "adsorption_energy_eV": {"r²SCAN+rVV10": -0.6, "rev-vdW-DF2": -0.43, "vdW-DF2": -0.34}, "agreement": "The 3 functionals agree on the sign. They span 0.26 eV, or 43% of r²SCAN+rVV10's value.", "lower_product_from_another_start": {"about": "So in r²SCAN+rVV10 the whole adsorbate is at best metastable. The barrier to this wasn't calculated and may be high, and other products may lie lower.", "binding": "It is split into Cl2HSi (bonded to the surface's Cu) and Cl (bonded to the surface's Cu). Within the adsorbate 1 Si–Cl bond opened.", "energy_from_the_same_zero_eV": {"r²SCAN+rVV10": -1.82, "rev-vdW-DF2": -1.31, "vdW-DF2": -0.59}}, "log10_of_the_desorption_rate_per_s": {"about": "Only an estimate, which takes the binding energy for the barrier. Its prefactor of 1e16 per second is assumed, and could be off by two or three powers of ten. Each 0.1 eV of error in the energy is about another, and r²SCAN+rVV10 mostly binds too strongly, so the true rate is probably higher, and may lie outside the range. A reaction may come first.", "150 °C": {"r²SCAN+rVV10": 9, "range_over_the_functionals": [9, 12]}, "300 °C": {"r²SCAN+rVV10": 11, "range_over_the_functionals": [11, 13]}}, "in_r²SCAN+rVV10": {"geometry": {"about": "A bond here is a distance within 0.4 Å of the sum of two covalent radii, or 0.3 Å with H.", "binding": "Its H is bonded to 1 Cu of the surface.", "bonds_to_the_surface": {"adsorbate H (which had bonds to 1 Si) to surface Cu": {"ang": [1.89], "bond_index_ICOBI": [0.05]}}, "height_of_its_lowest_Cl_over_the_outermost_Cu_ang": 2.98, "its_most_changed_bonds_free_and_adsorbed_ang": {"Si–H": [[1.466, 1.501]], "Si–Cl": [[2.03, 2.039], [2.03, 2.039], [2.03, 2.027]]}, "largest_move_in_the_slab_but_for_H_ang": {"Cu": 0.04}, "shortest_distance_to_its_periodic_images_ang": 7.48}, "parts_of_the_energy_eV": {"straining_the_slab": 0.01, "straining_the_adsorbate": 0.01, "joining_the_two_in_those_shapes": -0.62}, "rVV10's_term_within_the_whole_eV": -0.36, "bader_charges_e": {"net_on_the_adsorbate's_atoms": -0.06, "at_its_closest_bonds_before_and_after": {"adsorbate H (which had bonds to 1 Si)": [-0.66, -0.66], "surface Cu": [-0.02, 0.01]}}, "dipole_of_the_free_adsorbate_debye": 0.76, "work_function_clean_and_covered_eV": [4.66, 4.32], "d_band_centre_of_the_clean_site_from_the_fermi_level_eV": {"Cu": -2.5}, "vibrations": {"about": "Harmonic and unscaled. The slab is fixed. Modes against the surface are rough, and those under 100 cm⁻¹ aren't listed.", "free_per_cm": [2303, 805, 803, 595, 593, 489, 250, 173, 173], "adsorbed_per_cm": [1990, 829, 706, 592, 569, 460, 240, 171, 170], "change_of_zero_point_energy_on_adsorption_eV": -0.01}, "other_relaxed_structures": [{"binding": "No atom of it is within bonding distance of the surface, and it has no ordinary hydrogen bond.", "energy_from_the_same_zero_eV": -0.55}, {"binding": "Its Cl is near enough to the surface's Cu for a long or partial bond.", "closest_bonds": ["adsorbate Cl (which had bonds to 1 Si) to surface Cu, 2.92 Å"], "energy_from_the_same_zero_eV": -0.53}], "structure": {"about": "In Å, from the slab's nearest atom, with z along the outward normal.", "cell_ang": [[10.07, 0.0, 0.0], [0.0, 10.07, 0.0], [0.0, 0.0, 26.0]], "adsorbate": ["Si -0.48 0.48 3.03", "H 0.19 -0.19 1.87", "Cl -2.49 0.13 2.95", "Cl -0.13 2.49 2.95", "Cl 0.27 -0.27 4.76"], "nearest_atoms_of_the_slab": ["Cu 0.00 0.00 0.00", "Cu -2.55 0.02 -0.01", "Cu -0.02 2.55 -0.01", "Cu 2.52 0.01 -0.04", "Cu -0.01 -2.52 -0.04", "Cu 2.50 -2.50 -0.04", "Cu -2.54 2.54 -0.04", "Cu 1.24 -1.24 -1.77", "Cu -5.06 0.01 -0.04", "Cu -0.02 5.06 -0.04"]}}, "as_the_other_functionals_relaxed_it": {"rev-vdW-DF2": {"lattice_longer_by_percent": 1.3, "binding": "Its H is near enough to the surface's Cu for a long or partial bond.", "distance_from_its_H_to_Cu_ang": 1.96}, "vdW-DF2": {"lattice_longer_by_percent": 5.4, "binding": "No atom of it is within bonding distance of the surface, and it has no ordinary hydrogen bond.", "distance_from_its_H_to_Cu_ang": 2.7}}, "orbital_levels_from_the_vacuum_eV": {"about": "An empty level within 1.2 eV of the vacuum is left out.", "r²SCAN+rVV10": {"free_adsorbate": {"highest_filled": -8.33}}}, "runs_below": "They are those on the slab with its adsorbate, and any that ran out of memory. The references' had like inputs, and are left out with their warnings. The first steps were stopped after six on purpose, which the DFT code can call a failure.", "run_times": ["relaxations with a learned potential, and not DFT (69 atoms): 15 s on one shared H100.", "search for poses with the learned potential PET-MAD-S 1.6.0 and D3 (69 atoms): 906 s on 16 vCPUs (Intel Xeon).", "r²SCAN+rVV10 first steps from several poses in the DFT code, 3 runs (69 atoms): 555 to 1,259 s each on 8 vCPUs (Intel Xeon).", "r²SCAN+rVV10 relaxation, 4 runs (69 atoms): 83 to 376 s each on 8 vCPUs (Intel Xeon).", "r²SCAN+rVV10 forces at displaced structures, for vibrations, in the DFT code (69 atoms): 4,726 s on 8 vCPUs (Intel Xeon).", "r²SCAN+rVV10 single point, 4 runs (69 atoms): 186 to 968 s each on 16 vCPUs (AMD EPYC, Intel Xeon).", "rev-vdW-DF2 relaxation, 2 runs (69 atoms): 178 to 328 s each on 8 vCPUs (AMD EPYC, Intel Xeon).", "rev-vdW-DF2 single point, 2 runs (69 atoms): 72 to 74 s each on 16 vCPUs (AMD EPYC).", "vdW-DF2 relaxation, 2 runs (69 atoms): 299 to 674 s each on 8 vCPUs (AMD EPYC).", "vdW-DF2 single point, 2 runs (69 atoms): 92 to 111 s each on 16 vCPUs (AMD EPYC)."]}